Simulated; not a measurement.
{"subject": "Diffusion of one Ru adatom at an A step (with a square microfacet) of Rh(111)", "series": ["Adatoms at an A step (with a square microfacet) of Rh(111), in which the adatom changes", "Ru adatoms at an A step (with a square microfacet) of metals' close-packed faces, in which the substrate's metal changes"], "substrate": "The cell has Rh₈₀ and one adatom, in 10.69 × 11.02 Å at 90°, and is 24.1 Å high. It was cut from the fcc crystal (a = 3.780 Å in PBEsol), with close-packed rows along x, and its lowest 40 atoms are held. The slab is the vicinal (3 2 2) face, whose straight steps have no kinks and lie only four or five rows apart. The clean slab was relaxed in each semilocal method, also from one random shake, which found nothing lower by over 0.02 eV. No other reconstruction was tried, whatever the real face does.", "method": {"PBEsol": "Plane-wave PAW in the DFT code, with a cutoff of 420 eV (the middle of a smooth one), 3 × 3 k-points centred on Γ, Gaussian smearing of 0.15 eV extrapolated to zero, and a dipole correction. Spin is collinear, with a free moment. Each site and saddle is converged to 0.03 eV/Å on DFT's own forces, and each saddle's DFT curvature along its path is negative or nearly zero, unless a doubt says otherwise. Forces had an SCF tolerance of 1e-6 eV an atom, which is looser than the default. Each energy had the default, and the program's search for lower electronic states. In a magnetic slab that search keeps the order of the slab's moments.", "r²SCAN+rVV10": "Converged in the same way at its own lattice constant (+0.2%), with a cutoff of 450 eV. Its points began at PBEsol's, and it had no search of its own for other sites or paths.", "RPBE": "Converged in the same way at its own lattice constant (+1.9%), with a cutoff of 420 eV. Its points began at PBEsol's, and it had no search of its own for other sites or paths.", "search": "The learned potential PET-MAD-S v1.6.0, corrected to this case's 35 PBEsol points, proposed the structures. From 18 unlike places it found 6 sites and traced 4 paths between sites, and 3 exchanges with one surface atom, of which DFT followed the lowest if it came within about 0.6 eV of the hops. Every energy here is DFT's, but which sites a saddle joins, and the stability of each point in other directions, rest on that corrected potential.", "left_out": "The energies have no zero-point or thermal part, and no spin–orbit coupling. The cell is neutral, and the surface has no defects but those named."}, "known_errors": ["Against 5 measured barriers along steps, r²SCAN+rVV10's median error is 35% (0.27 eV), and against 10 measured Ehrlich–Schwoebel barriers it is 0.15 eV (120% of their mean size), with 0.68 eV the worst. PBEsol's are 39% and 136%, and RPBE's 30% and 98%. Always guessing the median measured value would err by 18% and 0.05 eV (44%), so both miss our marks. It was noticed afterwards that one measured descent probably counts from a trap at the step's brink. Counted so, r²SCAN+rVV10's median error falls to 0.10 eV (85%), which still misses. Real steps have kinks, at which descent can be easier. On flat faces, mostly of metals, r²SCAN+rVV10's barriers have a median error of 26% against 87 measurements, which misses our mark of 20%.", "Against 26 measured adsorption energies of metal atoms, nearly all on metals, r²SCAN+rVV10's median error is 26% (0.53 eV; always guessing the measured median gives 15%), and it binds too strongly in 21. That misses our mark of 10%.", "A harder search from other starts, begun on another potential, was made for 7 random cases of this sort (1 slower one had not ended, and may do worse). It changed none of 27 barriers by over 0.03 eV, and 1 more had a value in only one of the searches. Rearranged structures are only met by chance, and it met one over 0.1 eV below the usual search's lowest in none of those cases.", "In 4 random cases at steps, one more layer with a finer k-mesh and more vacuum changed barriers by a mean of 0.02 eV (4% of their mean size) and at most 0.05 eV, and adsorption energies by a mean of 0.01 eV (1% or less of their mean size) and at most 0.01 eV. It changed one case's Ehrlich–Schwoebel barriers by more, from +0.09 to -0.06 eV by a hop, and from -0.07 to -0.16 by exchange. Wider terraces weren't tried. "], "meanings": "An adsorption energy is from the clean slab and the free atom, and is negative where the atom binds. The terrace's hop runs along the step, between the first and second rows behind the edge's own. A barrier for descending counts from the lowest site at the brink, or from the terrace's if the brink has none. An Ehrlich–Schwoebel barrier is the descent's saddle less that of the terrace's hop. In an exchange the adatom takes the place of an atom of the edge, and pushes it out to the step's foot. Exchange on the terrace and along the foot isn't covered, though on some (100) faces it is the terrace's easier move.", "doubts": ["Some of these results are doubtful; see the notes after them."], "energies_eV": {"barrier for hopping on the terrace": {"PBEsol": 0.283, "r²SCAN+rVV10": 0.181, "RPBE": 0.209}, "barrier for hopping along the step's foot": {"PBEsol": 0.884, "r²SCAN+rVV10": 0.675, "RPBE": 0.732}, "barrier for descending by a hop": {"PBEsol": 0.851, "r²SCAN+rVV10": 0.605, "RPBE": 0.613}, "Ehrlich–Schwoebel barrier, by a hop": {"PBEsol": 0.598, "r²SCAN+rVV10": 0.543, "RPBE": 0.459}, "barrier for descending by exchange": {"PBEsol": 0.264, "r²SCAN+rVV10": 0.237, "RPBE": 0.213}, "Ehrlich–Schwoebel barrier, by exchange": {"PBEsol": 0.01, "r²SCAN+rVV10": 0.175, "RPBE": 0.059}, "energy at the step's foot, from the terrace": {"PBEsol": -1.329, "r²SCAN+rVV10": -1.221, "RPBE": -1.063}, "adsorption energy at the step's foot": {"PBEsol": -6.763, "r²SCAN+rVV10": -5.868, "RPBE": -5.09}}, "agreement_between_methods": ["The barrier for hopping along the step's foot spans 0.209 eV among these 3 methods, or 27% of their mean size.", "The adsorption energy at the step's foot spans 1.673 eV among these 3 methods, or 28% of their mean size.", "Of descent by a hop and descent by exchange, descent by exchange is lower in PBEsol, r²SCAN+rVV10 and RPBE.", "They agree on the sign of each energy that more than one of them gives."], "rates_per_second": {"about": "At 25, 100, 250 and 400 °C, for crossing one copy of that saddle from the site that its barrier counts from, by transition-state theory with no tunnelling or recrossing. Every method takes PBEsol's prefactors, which treat the adatom alone, on a held slab, as a quantum harmonic oscillator. The prefactors haven't been checked against measurements, and an error of 0.1 eV in a barrier changes a rate 49-fold at 25 °C and 5.6-fold at 400 °C.", "hopping on the terrace": {"prefactor": "4.2e12, 4.1e12, 4.1e12, 4.1e12 (from vibrations of 4.0, 4.0 and 6.2 THz at the site, and 4.1 and 5.8 THz across the saddle)", "PBEsol": "6.9e7, 6.2e8, 7.7e9, 3.1e10", "r²SCAN+rVV10": "3.6e9, 1.5e10, 7.4e10, 1.8e11", "RPBE": "1.2e9, 6.2e9, 4.0e10, 1.1e11", "fastest_over_slowest": "53, 24, 9.6, 5.8"}, "hopping along the step's foot": {"prefactor": "6.0e12, 5.9e12, 5.9e12, 5.9e12 (from vibrations of 4.0, 4.1 and 5.8 THz at the site, and 2.8 and 5.7 THz across the saddle)", "PBEsol": "6.8e-3, 6.8e0, 1.8e4, 1.4e6", "r²SCAN+rVV10": "2.3e1, 4.5e3, 1.8e6, 5.2e7", "RPBE": "2.5e0, 7.7e2, 5.2e5, 1.9e7", "fastest_over_slowest": "3.4e3, 6.6e2, 1.0e2, 37"}, "descending by a hop": {"prefactor": "3.7e12, 3.7e12, 3.7e12, 3.7e12 (from vibrations of 3.8, 3.8 and 6.2 THz at the site, and 4.4 and 5.6 THz across the saddle)", "PBEsol": "1.5e-2, 1.2e1, 2.3e4, 1.6e6", "r²SCAN+rVV10": "2.2e2, 2.5e4, 5.5e6, 1.1e8", "RPBE": "1.6e2, 2.0e4, 4.6e6, 9.5e7", "fastest_over_slowest": "1.4e4, 2.1e3, 2.3e2, 69"}, "descending by exchange": {"prefactor": "4.2e12, 4.1e12, 4.1e12, 4.1e12 (assumed to be that for hopping on the terrace, so these rates may be tenfold off or more)", "PBEsol": "1.4e8, 1.1e9, 1.2e10, 4.3e10", "r²SCAN+rVV10": "4.1e8, 2.6e9, 2.1e10, 6.9e10", "RPBE": "1.0e9, 5.5e9, 3.6e10, 1.0e11", "fastest_over_slowest": "7.3, 4.9, 3.1, 2.4"}}, "sites_and_saddles_in_PBEsol": {"terrace site": {"nearest_neighbours_A": "3 Rh at 2.34", "distance_beyond_the_edge's_row_A": -2.99, "height_over_the_edge's_row_A": 1.69, "most_displaced_atom_of_the_slab": "Rh, by 0.20 Å", "adatom's_Bader_charge_e": 0.15, "adatom's_Hirshfeld_moment_muB": 0.0, "change_in_the_work_function_eV": -0.41, "atoms_around_the_adatom_A": "Ru 0.00 0.00 0.00; Rh 0.00 1.37 -1.89; Rh 1.48 -1.16 -1.38; Rh -1.48 -1.16 -1.38; Rh 0.00 -3.30 -1.05; Rh 2.68 1.19 -1.89; Rh -2.68 1.19 -1.89; Rh 0.00 -0.73 -3.67"}, "saddle on the terrace": {"energy_over_the_terrace_site_eV": 0.283, "nearest_neighbours_A": "1 Rh at 2.32, 1 Rh at 2.33, 1 Rh at 2.74", "distance_beyond_the_edge's_row_A": -3.43, "height_over_the_edge's_row_A": 1.86, "most_displaced_atom_of_the_slab": "Rh, by 0.19 Å", "adatom's_Bader_charge_e": 0.18, "adatom's_Hirshfeld_moment_muB": 1.66, "cell's_moment_muB": 2.01, "change_in_the_work_function_eV": -0.41, "adatom's_rough_share_of_the_motion_along_the_path": 0.92, "atoms_around_the_adatom_A": "Ru 0.00 0.00 0.00; Rh -0.64 -1.67 -1.48; Rh 0.85 0.86 -1.99; Rh -1.85 0.72 -1.89; Rh 2.09 -1.50 -1.48; Rh -3.25 -1.53 -1.53; Rh -0.55 3.04 -2.44; Rh 0.80 -3.77 -1.14; Rh 0.79 -1.20 -3.79; Rh 3.49 0.74 -1.98"}, "site at the brink": {"energy_over_the_terrace_site_eV": 0.029, "nearest_neighbours_A": "3 Rh at 2.34", "distance_beyond_the_edge's_row_A": -0.66, "height_over_the_edge's_row_A": 1.65, "most_displaced_atom_of_the_slab": "Rh, by 0.22 Å", "adatom's_Bader_charge_e": 0.12, "adatom's_Hirshfeld_moment_muB": 0.0, "change_in_the_work_function_eV": -0.4, "atoms_around_the_adatom_A": "Ru 0.00 0.00 0.00; Rh 0.00 1.39 -1.88; Rh -1.47 -1.13 -1.43; Rh 1.47 -1.13 -1.43; Rh -2.66 1.23 -1.87; Rh 2.67 1.23 -1.87; Rh 0.00 -0.73 -3.65"}, "saddle of the descent by a hop": {"energy_over_the_terrace_site_eV": 0.881, "nearest_neighbours_A": "2 Rh at 2.29", "distance_beyond_the_edge's_row_A": 0.82, "height_over_the_edge's_row_A": 1.65, "most_displaced_atom_of_the_slab": "Rh, by 0.15 Å", "adatom's_Bader_charge_e": 0.18, "adatom's_Hirshfeld_moment_muB": 1.89, "cell's_moment_muB": 2.29, "change_in_the_work_function_eV": -0.43, "adatom's_rough_share_of_the_motion_along_the_path": 0.96, "atoms_around_the_adatom_A": "Ru 0.00 0.00 0.00; Rh -1.46 0.45 -1.71; Rh 1.46 0.45 -1.71; Rh 0.00 2.65 -2.15; Rh -1.34 -1.55 -3.42; Rh 1.34 -1.55 -3.42; Rh 0.00 0.69 -3.97"}, "saddle of the descent by exchange": {"energy_over_the_terrace_site_eV": 0.293, "nearest_neighbours_A": "1 Rh at 2.28, 1 Rh at 2.36, 1 Rh at 2.51, 1 Rh at 2.66", "distance_beyond_the_edge's_row_A": -0.6, "height_over_the_edge's_row_A": 1.3, "most_displaced_atom_of_the_slab": "Rh, by 1.10 Å, with its neighbours 1 Ru at 2.28, 1 Rh at 2.39, 1 Rh at 2.43, 1 Rh at 2.66 Å", "adatom's_Bader_charge_e": 0.14, "adatom's_Hirshfeld_moment_muB": 0.85, "cell's_moment_muB": 1.14, "change_in_the_work_function_eV": -0.21, "adatom's_rough_share_of_the_motion_along_the_path": 0.41, "atoms_around_the_adatom_A": "Ru 0.00 0.00 0.00; Rh -1.07 -1.74 -1.00; Rh 0.89 1.49 -1.60; Rh 2.11 -0.81 -1.10; Rh -1.76 1.34 -1.47; Rh 0.87 -0.61 -3.34; Rh -3.31 -0.81 -1.10; Rh -1.78 -0.62 -3.30; Rh 3.55 1.38 -1.56; Rh -0.46 3.65 -2.01; Rh -0.39 -2.96 -2.94; Rh -0.47 1.67 -3.82"}, "site at the step's foot": {"energy_over_the_terrace_site_eV": -1.329, "nearest_neighbours_A": "2 Rh at 2.45, 2 Rh at 2.52, 1 Rh at 2.62", "distance_beyond_the_edge's_row_A": 2.2, "height_over_the_edge's_row_A": -0.07, "most_displaced_atom_of_the_slab": "Rh, by 0.09 Å", "adatom's_Bader_charge_e": 0.18, "adatom's_Hirshfeld_moment_muB": 0.63, "cell's_moment_muB": 0.82, "change_in_the_work_function_eV": -0.13, "atoms_around_the_adatom_A": "Ru 0.00 0.00 0.00; Rh -1.38 0.13 -2.02; Rh 1.38 0.13 -2.02; Rh -1.35 2.10 -0.33; Rh 1.35 2.10 -0.33; Rh 0.00 -2.09 -1.57; Rh 0.00 2.41 -2.57; Rh -2.68 -2.13 -1.65; Rh 2.68 -2.13 -1.65"}, "saddle along the step's foot": {"energy_over_the_terrace_site_eV": -0.446, "nearest_neighbours_A": "1 Rh at 2.35, 1 Rh at 2.53, 1 Rh at 2.59, 1 Rh at 2.62", "distance_beyond_the_edge's_row_A": 2.78, "height_over_the_edge's_row_A": -0.19, "most_displaced_atom_of_the_slab": "Rh, by 0.20 Å", "adatom's_Bader_charge_e": 0.2, "adatom's_Hirshfeld_moment_muB": 1.51, "cell's_moment_muB": 2.05, "change_in_the_work_function_eV": -0.17, "adatom's_rough_share_of_the_motion_along_the_path": 0.92, "atoms_around_the_adatom_A": "Ru 0.00 0.00 0.00; Rh 0.08 0.80 -2.21; Rh -1.28 -1.52 -1.57; Rh 1.42 -1.51 -1.56; Rh 0.08 2.60 -0.36; Rh -2.60 0.73 -2.02; Rh 2.77 0.73 -2.03; Rh -2.60 2.74 -0.35; Rh 2.76 2.74 -0.35; Rh 0.08 -3.83 -1.19; Rh 0.08 -1.20 -3.93; Rh -1.27 3.01 -2.57"}}, "clean_surface": {"work_function_eV": {"PBEsol": 5.1, "r²SCAN+rVV10": 5.03, "RPBE": 4.79}, "largest_Hirshfeld_moment_of_an_atom_muB": {"PBEsol": 0.0, "r²SCAN+rVV10": 0.74, "RPBE": 0.0}}, "free_atom": {"moment_muB": {"PBEsol": 4.0, "r²SCAN+rVV10": 4.0, "RPBE": 4.0}}, "notes_on_the_results": {"doubts": ["The methods give the adatom unlike spins at its lowest site, with 0.6 μB in PBEsol, 2.1 μB in r²SCAN+rVV10 and 1.3 μB in RPBE.", "The clean slab is magnetic in r²SCAN+rVV10 (up to 0.74 μB on an atom), but not in PBEsol and RPBE. That magnetism may be an error of the functional, which its values then carry."]}, "run_times": ["r²SCAN+rVV10 relaxation of a bulk metal in the DFT code (1 atoms): 9 s on 8 vCPUs (AMD EPYC).", "r²SCAN+rVV10 relaxation of a clean slab (80 atoms): 2,381 s on 16 vCPUs (AMD EPYC).", "PBEsol relaxation of a bulk metal in the DFT code (1 atoms): 8 s on 8 vCPUs (AMD EPYC).", "PBEsol relaxation of a clean slab, 2 runs (80 atoms): 177 to 420 s each on 16 vCPUs (AMD EPYC).", "search for sites and paths on the learned potential PET-MAD-S v1.6.0 (81 atoms): 386 s on 8 vCPUs (Intel Xeon).", "PBEsol single points that steer the search in the DFT code, 7 runs (81 atoms): 222 to 464 s each on 16 vCPUs (AMD EPYC, AMD EPYC 9755, Intel Xeon).", "search for sites and paths on the learned potential PET-MAD-S v1.6.0, corrected to the DFT points so far, 3 runs (81 atoms): 276 to 587 s each on 8 vCPUs (AMD EPYC).", "PBEsol points that settle a minimum, and its search for lower states, in the DFT code, 3 runs (81 atoms): 376 to 1,330 s each on 16 vCPUs (AMD EPYC, Intel Xeon).", "PBEsol points that settle a saddle, and its search for lower states, in the DFT code, 4 runs (81 atoms): 501 to 1,427 s each on 16 vCPUs (AMD EPYC, AMD EPYC 9755, Intel Xeon).", "PBEsol single point of a clean slab, with the search for lower states, in the DFT code (80 atoms): 501 s on 16 vCPUs (AMD EPYC).", "PBEsol states of a free atom in the DFT code (1 atoms): 14 s on 8 vCPUs (AMD EPYC).", "PBEsol single points for the adatom's vibrations in the DFT code, 6 runs (81 atoms): 464 to 2,650 s each on 16 vCPUs (AMD EPYC, AMD EPYC 9755, Intel Xeon).", "r²SCAN+rVV10 single point of a clean slab, with the search for lower states, in the DFT code (80 atoms): 631 s on 16 vCPUs (AMD EPYC).", "r²SCAN+rVV10 states of a free atom in the DFT code (1 atoms): 40 s on 8 vCPUs (AMD EPYC).", "r²SCAN+rVV10 points that settle a minimum, and its search for lower states, in the DFT code, 3 runs (81 atoms): 1,251 to 3,670 s each on 16 vCPUs (AMD EPYC, Intel Xeon).", "r²SCAN+rVV10 points that settle a saddle, and its search for lower states, in the DFT code, 4 runs (81 atoms): 1,741 to 2,858 s each on 16 vCPUs (AMD EPYC 9755, Intel Xeon).", "RPBE relaxation of a bulk metal in the DFT code (1 atoms): 8 s on 8 vCPUs (AMD EPYC).", "RPBE relaxation of a clean slab, 2 runs (80 atoms): 194 to 525 s each on 16 vCPUs (AMD EPYC).", "RPBE single point of a clean slab, with the search for lower states, in the DFT code (80 atoms): 476 s on 16 vCPUs (AMD EPYC).", "RPBE states of a free atom in the DFT code (1 atoms): 16 s on 8 vCPUs (AMD EPYC).", "RPBE points that settle a minimum, and its search for lower states, in the DFT code, 3 runs (81 atoms): 733 to 1,435 s each on 16 vCPUs (Intel Xeon).", "RPBE points that settle a saddle, and its search for lower states, in the DFT code, 4 runs (81 atoms): 457 to 1,784 s each on 16 vCPUs (AMD EPYC, Intel Xeon)."]}